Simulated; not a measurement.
{"formula": "Sr2Rh3ZnSn4", "space_group": "P-4m2", "property": "electric field gradients and quadrupole couplings", "method": {"name": "r²SCAN", "program": "dft", "known_error": "In our tests on 74 crystals, 83 quadrupole couplings of various elements lay typically 10% from the measured ones, and within 25% four times in five, though small ones can be far off."}, "notes": ["The gradients are for atoms at rest. Vzz is the tensor's principal value of largest size. A coupling is the size of eQVzz/h, for the isotope's tabulated quadrupole moment Q (Stone, IAEA, INDC(NDS)-0833, 2021). A site's number counts its element's sites in the structure's order.", "Spin–orbit coupling is left out, which can move the gradients at and beside Sn. In our tests it moved some heavy elements' by next to nothing, and Bi's in Bi₂Se₃ by over half."], "caution": "Some of these results are doubtful; see the notes after them.", "structure": {"cell": {"a": 4.581, "c": 10.793}, "sites": [["Sr", "2g", 0, 0.5, 0.2465], ["Rh", "1a", 0, 0, 0], ["Rh", "2g", 0, 0.5, 0.6254], ["Zn", "1b", 0.5, 0.5, 0], ["Sn", "1c", 0.5, 0.5, 0.5], ["Sn", "1d", 0, 0, 0.5], ["Sn", "2g", 0, 0.5, 0.8695]], "relaxed_in": "r²SCAN", "starting_structure": "a calculated one from the Alexandria database"}, "values": {"sites": {"Sr": {"Vzz_1e21_V_per_m2": 2.64, "asymmetry": 0.57, "isotope": "87Sr", "quadrupole_coupling_size_MHz": 19.5, "highest_NQR_line_MHz": 3.16}, "Rh1": {"Vzz_1e21_V_per_m2": 2.07, "asymmetry": 0.0}, "Rh2": {"Vzz_1e21_V_per_m2": -1.67, "asymmetry": 0.58}, "Zn": {"Vzz_1e21_V_per_m2": 0.55, "asymmetry": 0.0, "Vzz_axis": "along c", "isotope": "67Zn", "quadrupole_coupling_size_MHz": 1.61, "highest_NQR_line_MHz": 0.483}, "Sn1": {"Vzz_1e21_V_per_m2": -6.78, "asymmetry": 0.0}, "Sn2": {"Vzz_1e21_V_per_m2": -8.64, "asymmetry": 0.0}, "Sn3": {"Vzz_1e21_V_per_m2": 3.68, "asymmetry": 0.06}}}, "ground_state": {"method": "r²SCAN", "program": "dft", "energy_above_hull_meV_per_atom": 75, "magnetic_order": "none"}, "notes_on_the_results": {"notes": ["At Sr, Rh1, Rh2, Sn1, Sn2 and Sn3, a coarser mesh of k-points may change the gradient by up to a quarter, or by 0.04 × 10²¹ V/m² where it is small."]}, "run_times": {"this_property": ["r²SCAN single point with electric field gradients (10 atoms, 1,690 k-points): 28 s on 16 vCPUs (AMD EPYC).", "r²SCAN single point with electric field gradients (10 atoms, 784 k-points): 54 s on 4 vCPUs (AMD EPYC).", "Together these used 11 vCPU-minutes."]}}